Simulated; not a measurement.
{"subject": "Diffusion of one Ru adatom on Cu(111) with Sb in a quarter of its top layer", "series": ["Adatoms on Cu(111) with Sb in a quarter of its top layer, in which the adatom changes", "Ru adatoms on Cu(111), with a solute in a quarter of its top layer, in which the solute changes"], "substrate": "The cell has Cu₆₀Sb₄ and one adatom, in 10.07 × 10.07 Å at 60°, and is 21.7 Å high. It was cut from the fcc crystal (a = 3.561 Å in r²SCAN+rVV10), with close-packed rows along x, and its lowest 32 atoms are held. The added element's arrangement is a chosen model, p(2×2), and wasn't compared with others, such as mixed, clustered or misfitted ones. The clean slab was relaxed in each semilocal method, also from one random shake, which found nothing lower by over 0.02 eV. No other reconstruction was tried, whatever the real face does.", "method": {"r²SCAN+rVV10": "Plane-wave PAW in the DFT code, with a cutoff of 450 eV (the middle of a smooth one), 3 × 3 k-points centred on Γ, Gaussian smearing of 0.15 eV extrapolated to zero, and a dipole correction. Spin is collinear, with a free moment. Each site and saddle is converged to 0.03 eV/Å on DFT's own forces, and each saddle's DFT curvature along its path is negative or nearly zero, unless a doubt says otherwise. Forces had an SCF tolerance of 1e-6 eV an atom, which is looser than the default. Each energy had the default, and the program's search for lower electronic states.", "PBEsol": "Converged in the same way at its own lattice constant (+0.1%), with a cutoff of 420 eV. r²SCAN+rVV10's points didn't give its barriers, so it had a search of its own, from those paths.", "RPBE": "Converged in the same way at its own lattice constant (+3.2%), with a cutoff of 420 eV. Its points began at r²SCAN+rVV10's, and it had no search of its own for other sites or paths.", "search": "The learned potential PET-MAD-S v1.6.0 and then PET-OMat-S v1.0.0, corrected to this case's 47 r²SCAN+rVV10 points, proposed the structures. From 10 unlike places it found 2 sites and traced 1 path between sites, and 5 exchanges with one surface atom, of which DFT followed the lowest if it came within about 0.6 eV of the hops. Every energy here is DFT's, but which sites a saddle joins, and the stability of each point in other directions, rest on that corrected potential.", "left_out": "The energies have no zero-point or thermal part, and no spin–orbit coupling. The cell is neutral, and the surface has no defects but those named."}, "known_errors": ["No measurement on a strained, capped, alloyed or partly covered metal was compared. Against 87 measured barriers on flat faces, mostly of metals, r²SCAN+rVV10's median error is 26% (0.08 eV), more often too high than too low, which misses our mark of 20%. Between cases that share an adatom or a substrate and differ by over 0.1 eV, it has the right order in 169 of 186 pairs, with a mean error of 47% of the mean difference. The measurements have errors too, and those of different laboratories sometimes differ severalfold. On the 67 that all three have, the median errors are 25% in r²SCAN+rVV10, 26% in PBEsol and 19% in RPBE.", "Against 26 measured adsorption energies of metal atoms, nearly all on metals, r²SCAN+rVV10's median error is 26% (0.53 eV; always guessing the measured median gives 15%), and it binds too strongly in 21. That misses our mark of 10%.", "A harder search from other starts, begun on another potential, was made for 24 random cases of this sort. It changed none of 31 barriers by over 0.03 eV, and 2 more had a value in only one of the searches. Rearranged structures are only met by chance, and it met one over 0.1 eV below the usual search's lowest in 1 of those cases. In one its lowest site was 1.6 eV (20%) higher.", "In 15 random cases on flat metals, two more layers with a finer k-mesh and more vacuum changed barriers by a mean of 0.01 eV (2% of their mean size) and at most 0.03 eV, and adsorption energies by a mean of 0.04 eV (1% or less of their mean size) and at most 0.14 eV. In 1 case the larger cell gave no barrier. In one more the two cells' lowest sites were unlike structures, 2.8 eV apart.", "In 11 random cases on flat metals, a wider cell changed barriers by a mean of 0.01 eV (3% of their mean size) and at most 0.07 eV, and adsorption energies by a mean of 0.04 eV (1% of their mean size) and at most 0.11 eV. In one more the two cells' lowest sites were unlike structures, 1.1 eV apart."], "meanings": "An adsorption energy is from the clean slab and the free atom, and is negative where the atom binds. A barrier for hopping is the highest saddle on the lowest route that was found from the adatom's lowest site to a copy of it, less that site's energy. A structure counts as rearranged, and not as a site, if an atom of the slab has left its place, or if the adatom lies over 2 Å below where it would touch the slab from above (by covalent radii). In an exchange the adatom takes a surface atom's place, and that atom becomes the adatom. Its barrier also counts from the lowest site.", "doubts": ["Some of these results are doubtful; see the notes after them."], "energies_eV": {"barrier for hopping, in the easiest direction": {"r²SCAN+rVV10": 0.424, "PBEsol": 0.397, "RPBE": 0.366}, "barrier for exchange with a surface atom": {"r²SCAN+rVV10": 0.836, "PBEsol": 0.862, "RPBE": 0.624}, "adsorption energy": {"r²SCAN+rVV10": -3.61, "PBEsol": -4.381, "RPBE": -3.065}, "energy after an exchange, from the adatom's lowest site": {"r²SCAN+rVV10": -1.643}, "adsorption energy in the rearranged structure": {"r²SCAN+rVV10": -5.253}}, "agreement_between_methods": ["The barrier for hopping spans 0.058 eV among these 3 methods, or 15% of their mean size.", "The adsorption energy spans 1.316 eV among these 3 methods, or 36% of their mean size.", "Of the easiest hop and exchange, the easiest hop is lower in r²SCAN+rVV10, PBEsol and RPBE.", "They agree on the sign of each energy that more than one of them gives."], "rates_per_second": {"about": "At 25, 100, 250 and 400 °C, for crossing one copy of that saddle from the site that its barrier counts from, by transition-state theory with no tunnelling or recrossing. Every method takes r²SCAN+rVV10's prefactors, which treat the adatom alone, on a held slab, as a quantum harmonic oscillator. The prefactors haven't been checked against measurements, and an error of 0.1 eV in a barrier changes a rate 49-fold at 25 °C and 5.6-fold at 400 °C.", "hopping, in the easiest direction": {"prefactor": "2.5e12, 2.5e12, 2.5e12, 2.5e12 (from vibrations of 3.0, 3.0 and 5.1 THz at the site, and 3.6 and 5.1 THz across the saddle)", "r²SCAN+rVV10": "1.7e5, 4.6e6, 2.0e8, 1.6e9", "PBEsol": "4.8e5, 1.1e7, 3.7e8, 2.6e9", "RPBE": "1.6e6, 2.8e7, 7.3e8, 4.5e9", "fastest_over_slowest": "9.6, 6.1, 3.6, 2.7"}, "exchange with a surface atom": {"prefactor": "2.5e12, 2.5e12, 2.5e12, 2.5e12 (assumed to be that for hopping in the easiest direction, so these rates may be tenfold off or more)", "r²SCAN+rVV10": "1.8e-2, 1.3e1, 2.2e4, 1.4e6", "PBEsol": "6.6e-3, 5.6e0, 1.2e4, 8.7e5", "RPBE": "7.0e1, 9.2e3, 2.4e6, 5.2e7", "fastest_over_slowest": "1.1e4, 1.6e3, 2.0e2, 61"}}, "routes_in_r²SCAN+rVV10": {"barrier for hopping, in the easiest direction": "Routes of this height span the whole plane. On the corrected potential one of them has 2 moves, of 2.9 and 2.9 Å, and advances by (-5.0, 0.0) Å.", "barrier for exchange with a surface atom": "On the corrected potential the Sb atom that is pushed out ends 4.2 Å from where the adatom was."}, "sites_and_saddles_in_r²SCAN+rVV10": {"lowest site": {"place": "an fcc hollow (above no atom of the second layer)", "nearest_neighbours_A": "3 Cu at 2.49, 3 Sb at 2.91", "height_over_the_clean_slab's_outermost_atom_A": 1.16, "most_displaced_atom_of_the_slab": "Sb, by 0.33 Å", "adatom's_Bader_charge_e": 0.01, "adatom's_Hirshfeld_moment_muB": 1.97, "cell's_moment_muB": 2.06, "change_in_the_work_function_eV": -0.25, "atoms_around_the_adatom_A": "Ru 0.00 0.00 0.00; Cu 1.29 -0.75 -1.99; Cu 0.00 1.49 -1.99; Cu -1.29 -0.75 -1.99; Sb 2.41 1.39 -0.85; Sb 0.00 -2.78 -0.85; Sb -2.41 1.39 -0.85"}, "saddle of the hop": {"energy_over_the_lowest_site_eV": 0.424, "place": "0.3 Å from the site atop an atom", "nearest_neighbours_A": "1 Cu at 2.32, 1 Sb at 2.63, 1 Cu at 2.68, 1 Sb at 2.79", "height_over_the_clean_slab's_outermost_atom_A": 1.13, "most_displaced_atom_of_the_slab": "Sb, by 0.57 Å", "adatom's_Bader_charge_e": 0.0, "adatom's_Hirshfeld_moment_muB": 1.94, "cell's_moment_muB": 2.18, "change_in_the_work_function_eV": -0.14, "adatom's_rough_share_of_the_motion_along_the_path": 0.68, "atoms_around_the_adatom_A": "Ru 0.00 0.00 0.00; Cu -0.01 -0.53 -2.26; Sb -1.47 2.09 -0.63; Cu 0.96 1.79 -1.76; Sb 1.14 -2.45 -0.70; Cu -2.41 -0.18 -1.75; Cu 2.37 -0.33 -1.78; Cu -1.34 -2.48 -1.82; Cu -0.11 1.16 -3.95"}, "saddle of the exchange": {"energy_over_the_lowest_site_eV": 0.836, "nearest_neighbours_A": "1 Cu at 2.38, 1 Cu at 2.46, 1 Sb at 2.47, 1 Cu at 2.64", "height_over_the_clean_slab's_outermost_atom_A": 0.85, "most_displaced_atom_of_the_slab": "Sb, by 1.68 Å, with its neighbours 1 Ru at 2.47, 1 Cu at 2.49, 1 Cu at 2.63, 1 Cu at 2.77 Å", "adatom's_Bader_charge_e": -0.07, "adatom's_Hirshfeld_moment_muB": 1.97, "cell's_moment_muB": 2.2, "change_in_the_work_function_eV": 0.01, "adatom's_rough_share_of_the_motion_along_the_path": 0.47, "atoms_around_the_adatom_A": "Ru 0.00 0.00 0.00; Cu 0.96 1.17 -1.83; Cu -1.58 1.01 -1.59; Sb -0.79 -2.32 0.28; Cu 1.90 -1.09 -1.48; Cu -2.65 -1.19 -1.43; Cu -0.36 3.23 -1.58; Cu -0.41 0.28 -3.64; Cu 0.78 -3.29 -1.58; Sb 2.08 3.12 -0.59; Cu 3.39 1.01 -1.58; Cu 0.84 -1.87 -3.62"}, "end of the exchange": {"energy_over_the_lowest_site_eV": -1.643, "nearest_neighbours_A": "1 Sb at 2.46, 2 Cu at 2.47, 2 Cu at 2.52, 3 Cu at 2.53, 1 Cu at 2.59, 1 Cu at 2.60", "height_over_the_clean_slab's_outermost_atom_A": -0.76, "most_displaced_atom_of_the_slab": "Sb, by 1.83 Å, with its neighbours 1 Ru at 2.46, 2 Cu at 2.61 Å", "place": "in the place of the atom that it pushed out", "adatom's_Bader_charge_e": -0.34, "adatom's_Hirshfeld_moment_muB": 0.0, "change_in_the_work_function_eV": 0.06, "atoms_around_the_adatom_A": "Ru 0.00 0.00 0.00; Sb -1.12 0.65 2.09; Cu 2.47 0.02 0.03; Cu 1.22 -2.15 0.03; Cu -1.30 -2.16 0.04; Cu 1.22 2.21 0.04; Cu -0.05 1.49 -2.04; Cu -1.32 -0.71 -2.04; Cu 1.26 -0.72 -2.08; Cu -2.59 0.01 0.04; Cu -1.30 2.24 0.04; Cu 2.48 1.47 -2.03; Cu -0.04 -2.88 -2.03; Cu -2.56 1.48 -2.03"}, "other site 1": {"energy_over_the_lowest_site_eV": 0.046, "place": "an hcp hollow (above an atom of the second layer)", "nearest_neighbours_A": "3 Cu at 2.50, 1 Sb at 2.91, 2 Sb at 2.92", "height_over_the_clean_slab's_outermost_atom_A": 1.17, "most_displaced_atom_of_the_slab": "Sb, by 0.33 Å", "adatom's_Bader_charge_e": 0.02, "adatom's_Hirshfeld_moment_muB": 2.01, "cell's_moment_muB": 2.07, "change_in_the_work_function_eV": -0.24, "atoms_around_the_adatom_A": "Ru 0.00 0.00 0.00; Cu 0.00 -1.49 -2.01; Cu 1.29 0.75 -2.01; Cu -1.29 0.75 -2.01; Sb -2.41 -1.39 -0.87; Sb 2.41 -1.39 -0.87; Sb 0.00 2.79 -0.87; Cu 0.00 0.00 -4.01"}}, "in_the_other_searches": {"PBEsol": {"lowest site": {"place": "an fcc hollow (above no atom of the second layer)", "nearest_neighbours_A": "3 Cu at 2.49, 3 Sb at 2.80", "size_of_the_adatom's_moment_muB": 0.98}, "saddle of the easiest hop": {"place": "0.3 Å from the site atop an atom", "nearest_neighbours_A": "1 Cu at 2.28, 1 Sb at 2.56, 1 Cu at 2.65, 1 Sb at 2.75", "size_of_the_adatom's_moment_muB": 0.88}}}, "clean_surface": {"work_function_eV": {"r²SCAN+rVV10": 4.46, "PBEsol": 4.39, "RPBE": 4.2}}, "free_atom": {"moment_muB": {"r²SCAN+rVV10": 4.0, "PBEsol": 4.0, "RPBE": 4.0}}, "notes_on_the_results": {"doubts": ["The search met a structure in which the atom has gone beneath the surface, or displaced or reacted with its atoms, and which is 1.64 eV lower in r²SCAN+rVV10 and 1.93 eV lower in PBEsol. So any barriers are those of a metastable adatom. In r²SCAN+rVV10 that structure is the exchange's end."]}, "run_times": ["r²SCAN+rVV10 relaxation of a bulk metal in the DFT code (1 atoms): 8 s on 8 vCPUs (AMD EPYC).", "r²SCAN+rVV10 relaxation of a clean slab (64 atoms): 304 s on 16 vCPUs (AMD EPYC).", "search for sites and paths on the learned potential PET-MAD-S v1.6.0 (65 atoms): 285 s on 8 vCPUs (Intel Xeon).", "r²SCAN+rVV10 single points that steer the search in the DFT code, 9 runs (65 atoms): 53 to 192 s each on 16 vCPUs (AMD EPYC).", "search for sites and paths on the learned potential PET-OMat-S v1.0.0, corrected to the DFT points so far, 20 runs (65 atoms): 186 to 336 s each on 8 vCPUs (AMD EPYC, Intel Xeon).", "r²SCAN+rVV10 points that settle a minimum, and its search for lower states, in the DFT code, 4 runs (65 atoms): 292 to 1,055 s each on 16 vCPUs (AMD EPYC, Intel Xeon).", "r²SCAN+rVV10 points that settle a saddle, and its search for lower states, in the DFT code, 3 runs (65 atoms): 387 to 1,771 s each on 16 vCPUs (AMD EPYC).", "r²SCAN+rVV10 single point of a clean slab, with the search for lower states, in the DFT code (64 atoms): 415 s on 16 vCPUs (AMD EPYC).", "r²SCAN+rVV10 states of a free atom in the DFT code (1 atoms): 40 s on 8 vCPUs (AMD EPYC).", "r²SCAN+rVV10 single points for the adatom's vibrations in the DFT code, 2 runs (65 atoms): 331 to 902 s each on 16 vCPUs (AMD EPYC, Intel Xeon).", "PBEsol relaxation of a bulk metal in the DFT code (1 atoms): 7 s on 8 vCPUs (AMD EPYC).", "PBEsol relaxation of a clean slab, 2 runs (64 atoms): 19 to 295 s each on 16 vCPUs (AMD EPYC).", "PBEsol single point of a clean slab, with the search for lower states, in the DFT code (64 atoms): 165 s on 16 vCPUs (AMD EPYC).", "PBEsol states of a free atom in the DFT code (1 atoms): 14 s on 8 vCPUs (AMD EPYC).", "PBEsol points that settle a minimum, and its search for lower states, in the DFT code, 4 runs (65 atoms): 231 to 272 s each on 16 vCPUs (AMD EPYC).", "PBEsol points that settle a saddle, and its search for lower states, in the DFT code, 5 runs (65 atoms): 304 to 1,055 s each on 16 vCPUs (AMD EPYC, AMD EPYC 9755, Intel Xeon).", "PBEsol single points that steer the search in the DFT code, 4 runs (65 atoms): 63 to 347 s each on 16 vCPUs (AMD EPYC, Intel Xeon, Intel Xeon 6975P-C).", "PBEsol points that settle a saddle, and its search for lower states, in the DFT code, 7 runs (65 atoms): 44 to 93 s each on one H100.", "RPBE relaxation of a bulk metal in the DFT code (1 atoms): 6 s on 8 vCPUs (AMD EPYC).", "RPBE relaxation of a clean slab, 2 runs (64 atoms): 27 to 191 s each on 16 vCPUs (AMD EPYC).", "RPBE single point of a clean slab, with the search for lower states, in the DFT code (64 atoms): 268 s on 16 vCPUs (AMD EPYC).", "RPBE states of a free atom in the DFT code (1 atoms): 16 s on 8 vCPUs (AMD EPYC).", "RPBE points that settle a minimum, and its search for lower states, in the DFT code, 2 runs (65 atoms): 245 to 246 s each on 16 vCPUs (AMD EPYC).", "RPBE points that settle a saddle, and its search for lower states, in the DFT code, 2 runs (65 atoms): 684 to 1,747 s each on 16 vCPUs (Intel Xeon).", "r²SCAN+rVV10 points that settle a saddle, and its search for lower states, in the DFT code, 2 runs (65 atoms): 66 to 87 s each on one H100.", "r²SCAN+rVV10 single points for the adatom's vibrations in the DFT code (65 atoms): 54 s on one H100.", "PBEsol single points that steer the search in the DFT code, 4 runs (65 atoms): 12 to 20 s each on one H100.", "PBEsol points that settle a minimum, and its search for lower states, in the DFT code, 2 runs (65 atoms): 28 to 35 s each on one H100.", "RPBE points that settle a saddle, and its search for lower states, in the DFT code, 2 runs (65 atoms): 37 to 51 s each on one H100."]}